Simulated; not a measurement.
{"property": "core-level binding energies and their shifts (XPS)", "surface": "hydroxylated α-Al₂O₃(0001), with 15.3 bridging OH per nm²", "species": "Al(NMe2)3 (tris(dimethylamido)aluminium), adsorbed whole. Its Al is bonded to 1 O of the surface. It accepts 2 hydrogen bonds.", "structure_from": "r²SCAN+rVV10 in our DFT code relaxed it, after a search with a learned potential. It's the lowest structure found in which the adsorbate stays whole, and its reactions, which may lead lower, weren't searched for. In that functional it lies at -1.91 eV from the clean slab and the free adsorbate.", "series": ["Core levels after adsorption of compounds of Al on hydroxylated α-Al₂O₃(0001), with 15.3 bridging OH per nm², changing the ligands", "Core levels after adsorption of the compounds M(NMe2)3 on hydroxylated α-Al₂O₃(0001), with 15.3 bridging OH per nm², changing the central atom M", "Core levels after adsorption of Al(NMe2)3 on hydroxylated crystalline oxides, changing the oxide", "Core levels after adsorption of Al(NMe2)3 on the metals, nitrides and oxides that meet in selective deposition, changing the surface", "Core levels after adsorption of Al(NMe2)3 on α-Al₂O₃(0001), changing how the surface is ended"], "slab": "The slab was cut from the bulk crystal, with 4 Al–O₃–Al layers, of which the lowest is held. Each outer Al was replaced by three H. Its back is bare and relaxed. Here its cell has 50 Al, 84 O, 39 H, 6 C and 3 N in all, on 1.37 nm², which makes 0.73 of the added species per nm².", "definition": "A binding energy is the energy that takes one electron out of that atom's core shell, with the other electrons relaxed and the nuclei held, as in the main line of an X-ray photoelectron spectrum (XPS). It counts from the clean face's vacuum level, with the substrate's own lines held where they are on the clean face, as spectra are aligned in practice. A measured spectrum counts from the sample's Fermi level, and so lies several eV lower, so it's the distances between the lines here, the substrate's included, that compare with one. A shift is this line less the other, so that a positive one is a higher binding energy. Its initial-state part is the change in the depth of the shell's Kohn–Sham level without a hole, and its final-state part is the rest, which is negative where the hole is better screened. Satellites, multiplets and vibrations are left out.", "method": "Plane-wave PAW DFT in VASP 6.6.1, in r²SCAN, HSE06 and PBEsol, all on that one structure, with a cutoff of 450 eV, real-space projectors, Gaussian smearing of 0.05 eV, the Γ point, and the Coulomb kernel cut off across the vacuum. The PAW files are Al_GW, O, H, C and N_GW. Each energy is the difference of two self-consistent total energies, with and without the hole (ΔSCF). The hole is spherical and has no spin, and the rest of the core is frozen. The runs have no spin. The electron leaves the slab. Our own classical correction turns the thin slab, with a hole in every cell, into a thick solid with one hole. It treats the hole as a charge in a layered dielectric (after Komsa and Pasquarello, Phys. Rev. Lett. 110, 095505, 2013), whose permittivity is the slab's own answer to a field in r²SCAN. With a hole the bands' fillings are held, with few or no empty bands, so VASP's warnings of too few bands and of their order are expected. The energy is minimised until a step gains under 3 meV, or for at most 16 steps (twice, if those still gain over 30), in PBEsol from the ground state's orbitals, and then in each other functional from the last one's. That aims at the state which grows out of the ground state, though where the hole pulls an empty level down, electrons can drift into it. Charges are Bader's, from critic2, and count the hole's own. They're only a rough guide to a shift, since a hole makes its atom's basin swell, and the border between two atoms of one element moves easily. So a species' gain of Bader electrons overstates what the hole draws from the slab, most of all where its atom is bonded to the surface. A bond here is a distance within about 0.4 Å of the sum of two covalent radii.", "scale": "The calculation gives only differences, so each functional is made to match one measured line of each element, which no shift depends on: Al 2p3/2 at 72.7 eV from the Fermi level in aluminium (as given by Preobrajenski et al., 2021), with HSE06 made to match r²SCAN on AlCl3 gas instead; N 1s at 405.52 eV in NH3 gas (as given by Jana and Herbert, 2023); C 1s at 290.84 eV in CH4 gas (as given by Wang and Chong, 2025); O 1s at 539.9 eV in H2O gas (as given by Ozaki et al., 2016). ", "known_errors": "Our lab check was on OH, water and small molecules on oxides, half of them on TiO₂. r²SCAN missed 14 measured shifts between two lines of one element in one sample by 0.30 eV on average, or 11% of their mean size (HSE06 by 0.31 eV and PBEsol by 0.29 eV), and by 1.1 at most, and had the right sign in 14 of the 14 of 0.2 eV or more. It missed 4 distances between lines of unlike elements by 0.34 eV on average, or 0.16% (HSE06 by 0.26 eV and PBEsol by 0.53 eV), and by 0.5 at most. That met our own marks. It had no case like this one, with such a species on this sort of substrate, so these values' errors may be larger. The scale of Al is set in a metallic crystal, and carries over to other materials less well. On such scales r²SCAN's binding energies of gases were off from measurements by -0.1 to +0.1 eV for Sn, -1.2 to -0.3 eV for Ti, -1.1 to -0.3 eV for Cr, +0.3 to +0.4 eV for Fe and +0.2 to +0.9 eV for Co (at most 0.3%), and no other element was tested. A distance between such a line and another element's has that error too, and shifts between like compounds should be surer. On the molecules by which we chose the PAW files, r²SCAN's shifts differed on average from those of all-electron PySCF, whose whole core relaxes, by 0.15 eV for Al (6%; 6 molecules; 0.09 eV in the final-state part alone), 0.04 eV for N (1%; 8 molecules; 0.02 eV in the final-state part alone), 0.05 eV for C (1%; 10 molecules; 0.03 eV in the final-state part alone) and 0.03 eV for O (2%; 8 molecules; 0.05 eV in the final-state part alone). In tests on a few insulators and semiconductors, a line moved by 0.03 eV on average and 0.16 at most with the holes twice as far apart, at the same coverage (21 holes, in PBEsol); by 0.03 eV on average and 0.10 at most with a thicker slab (9 holes, in PBEsol); by 0.01 eV on average and 0.08 at most with a finer k-mesh (15 holes, in PBEsol); by 0.03 eV on average and 0.13 at most with a cutoff of 600 eV and exact projectors (9 holes, in r²SCAN). Between our thin slabs of one compound, the distance of the substrate's own lines from each other varies by up to about 0.4 eV (0.7 in SrTiO₃). No shift of a surface species from a free molecule was checked against measurements, and such a one also has the error of the face's vacuum level. The lines are for this coverage, and include the field of the species in the other cells. In three PBEsol tests outside metals, a quarter of the coverage moved a line by 0.14 to 0.37 eV, or 14 to 27% of the species' change to the vacuum level. A line also depends on its structure: bonds 0.02 Å shorter moved one molecule's Hf 4f by 0.22 eV.", "substrate": {"about": "Its own lines are of a hole on one atom near the clean slab's middle, which is only 4 Å under its outermost atoms, moved by their initial-state shifts to the mean of that element's atoms there.", "binding_energy_eV": {"Al 2p3/2": {"r²SCAN": 77.52, "HSE06": 77.42, "PBEsol": 77.28}, "O 1s": {"r²SCAN": 534.24, "HSE06": 534.16, "PBEsol": 534.34}}, "standard_deviation_of_those_atoms'_levels_in_r²SCAN_eV": {"Al": 0.13, "O": 0.04}, "electronic_permittivity_in_the_slab's_middle_in_r²SCAN": 3.1, "change_of_the_vacuum_level_from_the_clean_face's_in_r²SCAN_eV": 0.66}, "lines": [{"line": "Al 2p3/2", "atom": "Al1", "which_is": "Al in Al(NMe2)3, bonded to 3 N, and to O of the surface", "atoms_like_it_with_itself": 1, "bond_lengths_ang": {"N": [1.84, 1.85, 1.87], "surface O": [1.89]}, "height_over_the_clean_face's_outermost_heavy_atom_ang": 2.1, "binding_energy_eV": {"r²SCAN": 77.42, "HSE06": 77.34, "PBEsol": 77.27}, "shifts": [{"from": "the substrate's own line", "eV": {"r²SCAN": -0.1, "HSE06": -0.08, "PBEsol": -0.02}, "initial-state_part_in_r²SCAN_eV": -0.22, "final-state_part_in_r²SCAN_eV": 0.12}, {"from": "free Al(NMe2)3's Al bonded to 3 N", "eV": {"r²SCAN": -1.26, "HSE06": -1.35, "PBEsol": -1.29}, "initial-state_part_in_r²SCAN_eV": -0.52, "final-state_part_in_r²SCAN_eV": -0.74}], "in_r²SCAN": {"bader_charge_without_and_with_the_hole_e": [2.43, 2.78], "species'_gain_of_bader_electrons_with_the_hole": 0.18, "correction_for_the_hole's_images_already_included_eV": 2.53}}, {"line": "N 1s", "atom": "N2", "which_is": "N in Al(NMe2)3, bonded to 2 C and Al", "atoms_like_it_with_itself": 3, "bond_lengths_ang": {"C": [1.45, 1.46], "Al": [1.85]}, "hydrogen_bonds": ["accepted from O, 1.70 Å from the H"], "height_over_the_clean_face's_outermost_heavy_atom_ang": 2.5, "binding_energy_eV": {"r²SCAN": 401.71, "HSE06": 401.71, "PBEsol": 401.89}, "shifts": [{"from": "free Al(NMe2)3's N bonded to 2 C and Al", "eV": {"r²SCAN": -1.72, "HSE06": -1.74, "PBEsol": -1.71}, "initial-state_part_in_r²SCAN_eV": -0.94, "final-state_part_in_r²SCAN_eV": -0.78}], "in_r²SCAN": {"bader_charge_without_and_with_the_hole_e": [-1.46, -1.29], "species'_gain_of_bader_electrons_with_the_hole": 0.13, "range_of_the_like_atoms'_initial-state_shifts_from_this_one_eV": [-0.2, 0.3], "correction_for_the_hole's_images_already_included_eV": 2.55}}, {"line": "C 1s", "atom": "C3", "which_is": "C in Al(NMe2)3, bonded to 3 H and N", "atoms_like_it_with_itself": 6, "bond_lengths_ang": {"H": [1.09, 1.11, 1.11], "N": [1.45]}, "height_over_the_clean_face's_outermost_heavy_atom_ang": 2.8, "binding_energy_eV": {"r²SCAN": 289.24, "HSE06": 289.24, "PBEsol": 289.24}, "shifts": [{"from": "free Al(NMe2)3's C bonded to 3 H and N", "eV": {"r²SCAN": -1.81, "HSE06": -1.82, "PBEsol": -1.8}, "initial-state_part_in_r²SCAN_eV": -0.91, "final-state_part_in_r²SCAN_eV": -0.9}], "in_r²SCAN": {"bader_charge_without_and_with_the_hole_e": [0.42, -0.76], "species'_gain_of_bader_electrons_with_the_hole": 0.08, "range_of_the_like_atoms'_initial-state_shifts_from_this_one_eV": [-0.06, 0.36], "correction_for_the_hole's_images_already_included_eV": 2.59}}, {"line": "O 1s", "atom": "O4", "which_is": "surface O bonded to H and 2 Al, and to Al of the species", "atoms_like_it_with_itself": 1, "bond_lengths_ang": {"H": [0.99], "Al": [1.91, 2.26], "species Al": [1.89]}, "hydrogen_bonds": ["donated to O, 1.96 Å from the H", "donated to O, 2.07 Å from the H"], "height_over_the_clean_face's_outermost_heavy_atom_ang": 0.2, "binding_energy_eV": {"r²SCAN": 536.3, "HSE06": 536.22, "PBEsol": 536.24}, "shifts": [{"from": "the substrate's own line", "eV": {"r²SCAN": 2.06, "HSE06": 2.07, "PBEsol": 1.9}, "initial-state_part_in_r²SCAN_eV": 1.62, "final-state_part_in_r²SCAN_eV": 0.44}], "in_r²SCAN": {"bader_charge_without_and_with_the_hole_e": [-1.56, -0.99], "correction_for_the_hole's_images_already_included_eV": 2.33}}], "agreement_of_the_functionals": {"shifts_whose_sign_they_agree_on": 4, "shifts_whose_sign_they_disagree_on": 0, "other_shifts_within_0.1_eV_of_zero_in_one_or_more": 1, "their_mean_span": "0.08 eV, or 6% of the shifts' mean size"}, "clean_face's_top_atoms'_binding_energies_in_r²SCAN_eV": ["O bonded to H and 2 Al, 0.0 Å deep: 535.89", "Al bonded to 6 O, 0.9 Å deep: 77.47", "Al bonded to 6 O, 1.2 Å deep: 77.80", "O bonded to 4 Al, 2.2 Å deep: 534.48"], "structure": {"about": "In Å, with z along the outward normal. The atoms with lines are numbered, and the rest of the species and the slab's nearest atoms follow.", "cell_ang": [[12.576, 0.0, 0.0], [-6.288, 10.891, 0.0], [0.0, 0.0, 22.0]], "atoms": ["Al1 0.00 0.00 0.00", "N2 -1.27 1.29 0.41", "C3 2.55 1.44 0.70", "O4 0.27 0.05 -1.87", "N 1.59 0.38 0.85", "C 1.54 0.02 2.26", "H 3.58 1.10 0.92", "H 2.56 1.86 -0.31", "H 2.36 2.28 1.40", "H 0.74 -0.69 2.47", "H 1.36 0.90 2.90", "H 2.48 -0.43 2.60", "C -0.79 2.49 1.09", "C -2.68 1.10 0.72", "H -0.94 2.44 2.18", "H -1.32 3.38 0.73", "H 0.28 2.64 0.91", "H -3.24 2.03 0.51", "H -3.11 0.33 0.09", "H -2.84 0.85 1.78", "C -1.71 -2.21 0.86", "N -0.40 -1.79 0.38", "C 0.62 -2.70 0.89", "H -2.50 -1.62 0.39", "H -1.81 -2.11 1.95", "H -1.91 -3.26 0.61", "H 1.62 -2.31 0.71", "H 0.55 -3.69 0.42", "H 0.52 -2.85 1.98", "H 1.03 0.66 -2.03", "H -0.52 -2.38 -1.14", "H -1.40 1.80 -1.20", "Al 0.54 -1.47 -3.00", "H 3.25 0.24 -1.26", "H 1.24 3.08 -1.23", "H 2.24 -1.73 -1.23", "Al -1.31 0.67 -3.37", "O 2.98 0.51 -2.14", "O -2.35 -0.30 -2.12", "H -1.35 -4.77 -1.22", "O 1.15 2.73 -2.12", "O 3.72 3.16 -2.08", "H -2.66 -2.67 -1.94", "H -1.98 -1.20 -2.17", "H -3.59 2.22 -2.07", "O -0.69 -2.50 -2.14", "H -4.68 -1.31 -1.24", "O 0.99 -4.58 -2.08", "O -1.51 2.07 -2.17", "O 2.07 -1.95 -2.15", "H 1.73 -3.95 -2.02", "O 1.64 -0.50 -4.22", "O -0.84 -0.94 -4.22"]}, "run_times": ["the ground state of a slab in VASP, in PBEsol and then r²SCAN and then HSE06, with its answer to a field (182 atoms): 1,429 s on 16 vCPUs (Intel Xeon).", "a core hole of a slab in VASP, in PBEsol and then r²SCAN and then HSE06, 4 runs (182 atoms): 806 to 1,411 s each on 16 vCPUs (AMD EPYC, Intel Xeon)."]}